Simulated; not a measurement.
{"formula": "RbKFe2Se4", "space_group": "C2", "property": "band gap", "method": {"name": "HSE06, without phonons or spin–orbit coupling", "program": "dft", "known_error": "In our tests on 44 magnetic insulators of 3d metals, HSE06 missed the measured gap, mostly an edge of absorption, by 0.7 eV on average, and was usually too wide."}, "notes": ["The least direct gap is taken within one spin.", "HSE06's band edges were sought on its k-mesh, at points where the ground state's bands lie at or near their edges, and where its own levels pointed to a narrower gap. So a place that symmetry doesn't fix is usually taken from those bands, and is only rough.", "HSE06 can open a false gap in a magnetic chalcogenide, pnictide or intermetallic compound of V, Cr, Fe, Co or Ni that is really a metal, or make a real gap far too wide: in one of our tests three times the measured one.", "Coordinates of k are in the reciprocal axes of the conventional cell.", "The remaining notes are on the crystal's structure and ground state.", "r²SCAN+rVV10 can choose the wrong magnetic order, or give one to a crystal that really has none."], "values": {"band_gap_eV": 2.0, "gap_type": "indirect", "valence_top_at": "zone-boundary point k = (0, 0, 0.5)", "conduction_bottom_at": "zone-boundary point k = (0.5, 0.5, 0)", "least_direct_gap_eV": 2.24, "least_direct_gap_at": "near k = (0.13, 0, −0.47)"}, "structure": {"cell": {"a": 7.307, "b": 11.813, "c": 5.662, "beta": 113.3}, "sites": [["Rb", "2a", 0, 0, 0], ["K", "2b", 0, 0.7214, 0.5], ["Fe", "2a", 0, 0.3612, 0], ["Fe", "2b", 0, 0.3552, 0.5], ["Se", "4c", 0.1968, 0.4717, 0.3551], ["Se", "4c", 0.2017, 0.2467, 0.8576]], "relaxed_in": "r²SCAN+rVV10", "starting_structure": "a calculated one from the Open Quantum Materials Database"}, "ground_state": {"method": "r²SCAN+rVV10", "program": "dft", "energy_above_hull_meV_per_atom": 2, "band_gap_eV": 1.07, "magnetic_order": "ferrimagnetic"}, "notes_on_the_results": {"notes": ["Both edges belong to the spin of the positive moments.", "The remaining notes are on the crystal's structure and ground state.", "Its opposed Fe moments are equal, as in an antiferromagnet, and it counts as ferrimagnetic only because no symmetry relates their sites."]}, "run_times": {"this_property": ["HSE06 single point with band energies (8 atoms, 36 k-points, bands at 6 k-points, spin-polarised): 25 s on 16 vCPUs (AMD EPYC)."]}}